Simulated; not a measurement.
{"material": "amorphous Ga₅₀Sn₂₃Zn₁₈Zr₉ oxide", "family": "amorphous oxide semiconductors", "design": {"base": "Ga", "second": "Zn", "second_percent": 18, "third": "Sn", "third_percent": 23, "fourth": "Zr", "fourth_percent": 9}, "nominal_atomic_percent": {"Ga": 19.46, "O": 61.09, "Sn": 8.95, "Zn": 7.0, "Zr": 3.5}, "method": "One cell of this glass, which learned potentials quenched from the melt and DFT then relaxed. One cell's values scatter about the glass's. Springs kept the hot anions from pairing. So fast a quench leaves more disorder than a real glass has, and the composition may really crystallise or unmix. VASP then calculated the cells in r²SCAN+rVV10 at one k-point, without spin. A learned potential proposes how the ions follow a strain or a field, and directions in which it slides are pinned. That can leave one cell's modulus a fifth too high. The moduli are Voigt's averages, an upper bound. Neighbours are counted within 1.32 times the cation's usual distance to its three nearest anions, and their means are over the cations. The mean bond length averages each kind of bond's median. The formation energy is from the elements' crystals and molecules, with no correction. The electrons' responses are plain r²SCAN's. The spectrum is of independent electrons on a finer mesh, with the empty bands raised by HSE06's shift. Tauc's line is fitted where α is 30,000 to 200,000 per cm, and no gap is given where it ends well below the cells' lowest transitions. The index is at 633 nm, from ε∞ in a finite field, with that spectrum's dispersion.", "check_against_measurements": {"summary": "Against measurements on dense films and bulk glasses of oxides and oxynitrides, this method's mean error, and its root-mean-square error in a change, were: density 1% low and 5% (45 cases); Young's modulus 18% low and 21% (29 cases); index 1% high and 3% (34 cases); dielectric constant κ 3% low and 37% (76 cases); Tauc gap 13% low and 23% (31 cases, and 1 with no value). Over amorphous materials of all sorts, they were 1% high and 2% for 50 bond lengths, and 1% high and 13% for 53 coordination numbers. No formation energy or thermal conductivity was compared.", "properties": {"density": {"bar": "met", "least_change_taken_as_resolved": "12%"}, "Young's modulus": {"bar": "missed, with an error in a change of 21% (23% among films), against a bar of 11% and 64% for predicting no change", "least_change_taken_as_resolved": "26%"}, "refractive index": {"bar": "missed, with an error in a change of 4.1% among films, against a bar of 3.5% and 19% for predicting no change", "least_change_taken_as_resolved": "7%"}, "dielectric constant κ": {"bar": "missed, with an error in a change of 37% (45% among films), against a bar of 15% and 90% for predicting no change", "least_change_taken_as_resolved": "57%"}, "mean bond length": {"bar": "missed, with an error in a change of 2.7% among films, against a bar of 2% and 22% for predicting no change", "least_change_taken_as_resolved": "4%"}, "mean coordination number": {"bar": "missed, with an error in a change of 13% (15% among films), against a bar of 10% and 69% for predicting no change", "least_change_taken_as_resolved": "17%"}}}, "atoms_in_the_cell": {"Ga": 18, "O": 60, "Sn": 9, "Zn": 7, "Zr": 4}, "density_g_per_cm3": 5.68, "youngs_modulus_gpa": 110.862, "mean_coordination": 5.0, "mean_bond_length_angstrom": 1.987, "formation_energy_ev_per_atom": -2.071, "bulk_modulus_gpa": 97.174, "shear_modulus_gpa": 42.318, "failures": [], "structure_from_the_learned_potential": {"cubic_cell_side_angstrom": 10.666, "positions_angstrom": {"Ga": [[10.355, 7.872, 2.541], [10.103, 3.185, 8.743], [0.703, 8.385, 10.356], [3.43, 9.524, 1.251], [0.34, 5.538, 4.632], [7.243, 10.448, 0.146], [5.016, 4.678, 9.541], [7.327, 3.046, 0.941], [3.644, 7.662, 9.211], [2.763, 3.762, 4.561], [2.983, 0.872, 5.518], [4.403, 1.423, 2.832], [7.816, 5.474, 2.77], [7.599, 8.463, 2.797], [7.14, 2.792, 8.272], [8.616, 0.319, 7.937], [6.013, 7.259, 0.665], [1.74, 4.235, 9.919]], "O": [[5.361, 5.473, 0.459], [5.739, 4.067, 7.966], [7.829, 1.242, 1.248], [3.429, 4.938, 3.21], [0.882, 3.778, 4.443], [4.301, 10.27, 2.707], [4.548, 7.146, 5.696], [0.199, 1.4, 1.391], [8.838, 9.16, 6.85], [10.021, 0.683, 6.757], [3.614, 9.182, 8.195], [2.966, 0.358, 0.261], [6.622, 3.82, 2.538], [0.634, 8.382, 4.143], [6.207, 8.765, 7.685], [4.557, 10.613, 5.878], [5.619, 0.109, 9.984], [0.961, 8.337, 6.88], [6.851, 0.959, 7.566], [8.355, 4.689, 1.085], [2.453, 5.282, 0.555], [1.153, 2.468, 9.23], [8.481, 4.758, 4.402], [6.803, 8.982, 1.215], [3.563, 4.008, 6.184], [0.607, 6.107, 2.893], [2.008, 10.007, 5.736], [3.416, 7.662, 3.348], [10.549, 4.45, 10.127], [6.946, 9.002, 4.407], [8.307, 9.802, 9.415], [5.837, 4.848, 4.873], [7.405, 6.994, 10.011], [4.287, 8.044, 0.295], [4.451, 2.476, 1.387], [1.768, 1.967, 6.315], [6.337, 6.75, 2.522], [10.129, 3.602, 6.87], [7.231, 6.505, 6.907], [5.952, 1.579, 3.896], [9.266, 9.502, 2.52], [8.426, 4.535, 8.63], [1.804, 8.475, 1.293], [10.042, 6.197, 6.075], [9.764, 7.006, 8.683], [4.434, 6.185, 8.479], [0.102, 0.521, 4.293], [1.706, 4.838, 8.136], [3.137, 1.993, 4.028], [1.802, 7.342, 9.256], [8.755, 1.942, 8.968], [1.876, 6.255, 5.593], [6.255, 2.912, 10.095], [7.537, 3.213, 6.398], [3.551, 3.506, 9.642], [8.854, 2.144, 4.112], [3.905, 1.329, 8.241], [0.633, 9.974, 9.471], [10.173, 7.36, 0.659], [8.772, 7.053, 3.048]], "Sn": [[5.193, 10.484, 7.856], [7.981, 8.037, 8.316], [4.334, 1.685, 10.199], [0.824, 6.478, 7.575], [10.562, 2.208, 5.475], [8.522, 4.966, 6.568], [7.077, 3.148, 4.45], [9.108, 5.809, 10.247], [4.978, 5.352, 6.637]], "Zn": [[4.71, 4.326, 1.855], [1.085, 0.936, 10.464], [6.368, 7.991, 5.891], [1.821, 9.81, 7.985], [5.774, 10.424, 4.409], [2.671, 2.99, 7.7], [4.923, 6.324, 3.827]], "Zr": [[2.336, 6.474, 2.019], [10.483, 9.584, 5.642], [9.57, 0.843, 2.593], [2.573, 8.072, 5.134]]}}, "structure_relaxed_by_dft": {"cubic_cell_side_angstrom": 10.628, "positions_angstrom": {"Ga": [[10.339, 7.899, 2.505], [10.103, 3.116, 8.788], [0.686, 8.347, 10.264], [3.409, 9.472, 1.309], [10.395, 5.321, 4.331], [7.218, 10.423, 0.144], [5.082, 4.645, 9.475], [7.207, 3.047, 0.967], [3.624, 7.634, 9.17], [2.657, 3.83, 4.593], [2.96, 0.907, 5.473], [4.409, 1.489, 2.858], [7.706, 5.452, 2.709], [7.588, 8.439, 2.766], [7.126, 2.742, 8.237], [8.595, 0.282, 7.906], [5.972, 7.234, 0.656], [1.765, 4.202, 9.938]], "O": [[5.391, 5.421, 0.462], [5.758, 4.049, 7.873], [7.767, 1.246, 1.261], [3.382, 4.98, 3.252], [0.783, 3.769, 4.412], [4.291, 10.274, 2.738], [4.661, 7.181, 5.617], [0.206, 1.463, 1.402], [8.784, 9.121, 6.829], [10.013, 0.667, 6.75], [3.575, 9.119, 8.102], [2.963, 0.34, 0.29], [6.607, 3.807, 2.585], [0.673, 8.358, 4.112], [6.191, 8.71, 7.674], [4.496, 10.505, 5.816], [5.597, 0.09, 9.907], [0.921, 8.325, 6.86], [6.825, 0.938, 7.503], [8.297, 4.666, 1.065], [2.535, 5.14, 0.701], [1.193, 2.419, 9.244], [8.566, 4.782, 4.326], [6.742, 8.967, 1.205], [3.602, 4.009, 6.151], [0.561, 6.071, 2.857], [1.946, 10.033, 5.77], [3.391, 7.669, 3.316], [10.538, 4.405, 10.171], [7.054, 9.052, 4.394], [8.302, 9.743, 9.407], [5.93, 4.86, 4.874], [7.387, 6.959, 9.99], [4.225, 7.994, 0.321], [4.525, 2.459, 1.356], [1.77, 2.045, 6.267], [6.304, 6.774, 2.519], [10.136, 3.584, 6.926], [7.245, 6.483, 6.905], [5.921, 1.56, 3.957], [9.243, 9.49, 2.448], [8.385, 4.479, 8.677], [1.73, 8.475, 1.301], [10.063, 6.123, 5.996], [9.735, 6.898, 8.597], [4.465, 6.173, 8.45], [0.085, 0.522, 4.269], [1.723, 4.791, 8.162], [3.099, 2.059, 3.998], [1.798, 7.254, 9.241], [8.729, 1.886, 8.962], [2.108, 6.317, 5.784], [6.223, 2.878, 10.02], [7.609, 3.204, 6.374], [3.581, 3.493, 9.619], [8.824, 2.163, 4.112], [3.868, 1.297, 8.177], [0.62, 9.952, 9.412], [10.127, 7.325, 0.627], [8.76, 7.013, 3.019]], "Sn": [[5.164, 10.416, 7.783], [7.969, 7.994, 8.312], [4.312, 1.646, 10.134], [0.892, 6.415, 7.466], [10.509, 2.196, 5.49], [8.546, 4.957, 6.679], [7.047, 3.127, 4.46], [9.098, 5.772, 10.223], [4.987, 5.386, 6.591]], "Zn": [[4.257, 4.334, 1.606], [1.08, 0.897, 10.469], [6.469, 7.998, 5.847], [1.798, 9.863, 7.902], [5.687, 10.303, 4.318], [2.69, 3.021, 7.673], [4.899, 6.269, 3.792]], "Zr": [[2.28, 6.516, 2.059], [10.43, 9.528, 5.596], [9.521, 0.872, 2.578], [2.62, 8.084, 5.195]]}}, "run_times": ["melt and quench on the learned potential PET-MAD-S 1.6, 6 runs (98 to 103 atoms): 4,525 to 9,113 s each on 4 vCPUs (AMD EPYC, Intel Xeon).", "r²SCAN+rVV10 relaxation in VASP, 6 runs (98 to 103 atoms): 784 to 3,200 s each on 16 vCPUs (AMD EPYC, Intel Xeon).", "r²SCAN response to a field in VASP, 4 runs (100 to 103 atoms): 1,303 to 3,096 s each on 16 vCPUs (AMD EPYC, Intel Xeon).", "r²SCAN+rVV10 force constants in VASP, 4 runs (100 to 103 atoms): 1,467 to 2,631 s each on 16 vCPUs (AMD EPYC, Intel Xeon).", "r²SCAN+rVV10 elastic constants in VASP, 6 runs (98 to 103 atoms): 2,213 to 3,501 s each on 16 vCPUs (AMD EPYC, Intel Xeon).", "HSE06 levels in VASP, 4 runs (100 to 103 atoms): 320 to 385 s each on 16 vCPUs (AMD EPYC).", "r²SCAN optical spectrum in VASP, 4 runs (100 to 103 atoms): 1,271 to 2,025 s each on 16 vCPUs (Intel Xeon)."]}